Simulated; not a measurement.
{"formula": "CuMnSbS4", "space_group": "Imma", "property": "magnetocrystalline anisotropy and orbital moments", "method": {"name": "r²SCAN with spin–orbit coupling, in the projected form, by second variation, summed by tetrahedra, without the spins' canting", "program": "dft", "known_error": "On 20 ferromagnetic metals in our tests, given their measured structures and orders, it had the measured easy direction for 16 and the anisotropy constant within a factor of two for 10, but another order can reverse its sign. r²SCAN has no unique form for spins that can tilt. On 60 random magnets with small cells, in the DFT code but with smearing, older PAW data and coarser k-meshes, the spin–orbit part in its multicollinear form, which we trust less, differed from the projected form's by a median of 21%, and had the other sign for 6."}, "notes": ["The anisotropy field is 2K/M, the magnetic hardness is √(K/μ₀M²), and the bound on the energy product is for a coercivity as large as that field.", "The anisotropy is for 0 K, and includes the dipolar energy. We haven't tested the orbital moments against measurements.", "An element's sites are numbered as they come in the structure.", "The remaining notes are on the crystal's structure and ground state.", "Without a U, r²SCAN can turn an insulating sulfide or selenide with moments into a metal, as r²SCAN did GaV₄S₈ in our tests, though most such metals had no gap in HSE06 either.", "r²SCAN can give a metal moments that are too large, or that the real one lacks, and can choose the wrong order."], "values": {"anisotropy_constant_MJ_per_m3": 0.25, "anisotropy_energy_meV_per_magnetic_atom": 0.22, "easy_axis": "c", "hard_axis": "b", "direction_is_clear_of_the_k_point_error": true, "anisotropy_field_T": 1.9, "magnetic_hardness_parameter": 1.68, "bound_on_the_energy_product_kJ_per_m3": 22, "spin_magnetisation_T": 0.33, "orbital_moments_μB": {"spins along c": {"Cu": 0.01, "Mn": 0.0}, "spins along a": {"Cu": 0.011, "Mn": 0.005}}}, "structure": {"cell": {"a": 7.172, "b": 7.283, "c": 10.529}, "sites": [["Cu", "4e", 0, 0.25, 0.6414], ["Mn", "4c", 0.25, 0.25, 0.25], ["Sb", "4a", 0, 0, 0], ["S", "8h", 0, 0.0168, 0.2458], ["S", "8i", 0.2398, 0.25, 0.4941]], "relaxed_in": "r²SCAN", "starting_structure": "a calculated one from the Alexandria database"}, "ground_state": {"method": "r²SCAN", "program": "dft", "energy_above_hull_meV_per_atom": 43, "magnetic_order": "ferromagnetic"}, "notes_on_the_results": {"notes": ["Spin–orbit coupling is added to the collinear state by second variation. In r²SCAN the spin moments within atomic spheres are Cu −0.09, Mn 3.96, S1 −0.06 μB.", "The easiest direction is c. Spins along a cost 0.216 meV per magnetic atom more, and along b, the hardest, 0.365. The barrier between the first two is K = 0.251 MJ/m³, to within about 0.004 from the k-points and how they are summed.", "In meV per magnetic atom, the energy along a less that along c is made of +0.265 from spin–orbit coupling in second variation with smearing, −0.003 from removing the smearing and −0.046 from the dipolar fields between the atoms (without a sample's shape). Half the change in each element's spin–orbit energy is Cu −0.024, Mn +0.234, Sb +0.055, S +0.002. That splits what two elements cause together equally between them, and would add up to the first part if second order were exact.", "Orbital moments are means over a site's atoms, projected on orthogonalised (Löwdin) atomic orbitals, in second variation, and positive where parallel to the atom's spin.", "The dipolar part is summed over the spin density of the run without spin–orbit coupling. It leaves out each atom's field on itself, taking an atom to be all the points that lie nearest to it. With touching spheres as the atoms, it would be −0.044 meV per magnetic atom, in place of −0.046.", "In its projected form, r²SCAN sees the spin density only along the direction that is being tested, so a tilt of the spins away from that direction has no exchange field. Symmetry lets the spins cant when they lie along some of these directions. The projected form leaves out the energy of that canting, which can exceed the whole anisotropy, and reverse its sign.", "The finest k-mesh has 1,440 points. The directions' energies are summed on it by tetrahedra, which have no smearing but converge more slowly with the k-mesh. The density, the spin and orbital moments and the elements' shares have a Gaussian smearing of 0.1 eV. The PAW data and the cutoff, of 528 eV, are the defaults of the DFT code."]}, "run_times": {"this_property": ["r²SCAN single point (14 atoms, 180 k-points, spin-polarised): 24 s on 8 vCPUs (Intel Xeon).", "NumPy and SciPy, dipolar sum over the spin density: 8 s on 8 vCPUs (Intel Xeon).", "r²SCAN single point with force-theorem magnetic anisotropy, continued from the converged state (14 atoms, 180 k-points, 1,440-point k-mesh for the non-self-consistent bands, spin-polarised): 2.9 min on 8 vCPUs (Intel Xeon).", "Together these used 28 vCPU-minutes."]}}